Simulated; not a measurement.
{"formula": "Ba4NiGa3", "space_group": "Pmm2", "property": "optical response and colour of a metal", "method": {"name": "r²SCAN", "program": "dft", "known_error": "In our tests on 21 metals, its reflectance near 633 nm missed the measured one by 4 percentage points in the median, but by 19 to 28 in copper, TiN and AuAl₂, and in an earlier test by 38 in VN."}, "notes": ["The spectrum is that of independent particles, without local fields or spin–orbit coupling. The free electrons' damping isn't calculated, but taken as 0.1 eV. The transitions between bands are smeared by 0.1 eV, and their lifetimes, which would smooth peaks and dips, are left out.", "A reflectance is a flat surface's at normal incidence, and the colour is that of its mirror reflection in daylight. They and ε are means over polarisations. The film is free-standing and has that mean ε, and the sunlight is AM1.5G. The sphere is far smaller than the wavelength, and a value for a range is a mean over photon energy. The dip is the lowest clear local minimum from 390 to 750 nm, and its place is only rough.", "The lowest plasmon is taken as the first energy at which ε₁ rises through zero with an ε₂ under 2, or under 5 if that zero is sharp. The strongest peak of energy loss can lie far higher. Over 8 eV ε₁ often grazes zero, so the plasmon can be many eV wide, and another zero could have counted. Its energy hasn't been tested against measurement."], "values": {"unscreened_plasma_energy_of_free_electrons_eV": 2.16, "least_unscreened_plasma_energy_over_polarisations_eV": 1.2, "polarisation_of_plasmon_and_onset": "along a", "lowest_plasmon_eV": 9.04, "interband_onset_eV": null, "reflectance_percent": {"450 nm": 48, "550 nm": 47, "633 nm": 46, "650 nm": 46}, "permittivity_at_633_nm": {"ε1": 2.7, "ε2": 15}, "dip_in_reflectance": {"wavelength_nm": 740, "reflectance_percent": 44}, "interband_ε2": {"0.5 eV": 47, "0.75 eV": 24, "1 eV": 18, "1.25 eV": 17, "1.5 eV": 14, "2 eV": 14, "3 eV": 9.1, "5 eV": 3.9}, "colour_CIELAB": {"L*": 74, "a*": -2, "b*": -1, "C*": 2}, "sunlight_absorbed_by_an_opaque_piece_percent": 50, "daylight_through_a_10_nm_film_percent": 30, "width_of_hyperbolic_range_eV": 0.0, "absorption_of_a_small_sphere_in_water_um2_per_um3": {"400 to 700 nm": 20, "700 to 1350 nm": 7.2}, "mean_interband_ε2_from_800_to_2500_nm": 22}, "structure": {"cell": {"a": 4.572, "b": 5.281, "c": 10.925}, "sites": [["Ba", "1a", 0, 0, 0], ["Ba", "1b", 0, 0.5, 0.4736], ["Ba", "1c", 0.5, 0, 0.6854], ["Ba", "1d", 0.5, 0.5, 0.1844], ["Ni", "1a", 0, 0, 0.3154], ["Ga", "1b", 0, 0.5, 0.7865], ["Ga", "1c", 0.5, 0, 0.3606], ["Ga", "1d", 0.5, 0.5, 0.8864]], "relaxed_in": "r²SCAN", "starting_structure": "a calculated one from the Alexandria database"}, "ground_state": {"method": "r²SCAN", "program": "dft", "energy_above_hull_meV_per_atom": 62, "magnetic_order": "none"}, "notes_on_the_results": {"notes": ["The free electrons' plasma energy is 2.16 eV (3.1 along a, 1.8 along b and 1.2 along c). The plasmon is given for light polarised along a, where the crystal conducts best. That polarisation's ε₁ first rises through zero at 1.64 eV, but with an ε₂ of 11 that is too damped to count as a plasmon. The lowest zero that is sharp, or has little loss, is the plasmon at 9.04 eV.", "For light polarised along a, the ε₂ of the transitions between bands is already over 1 at 0.3 eV, the lowest energy that is looked at, so no onset is given. A clear window, in which it stays under 1 just above the plasmon, is looked for only where the plasmon lies under 5 eV.", "At 633 nm, by axis, ε is −1.1 + 16i along a, 3.7 + 12i along b and 5.4 + 16i along c. Depending on the polarisation, it reflects 51% along a, 40% along b and 46% along c, a contrast of 11 points.", "The absorption of a small sphere of it in water has no strong, clear peak between 0.5 and 5 eV, but rises to 134 μm² per μm³ by 5 eV. The sphere's plasmon needs ε₁ near −3.5 and a small ε₂.", "From 1.90 eV to 3.62 eV, ε₁ is negative for one polarisation and positive for another, and that is the widest of several such stretches. But to count as hyperbolic it has to be larger in size than ε₂ in both, and no such range is 0.05 eV wide. Within that stretch it comes nearest at 3.32 eV, where ε is −3.0 + 6.9i along a, 2.5 + 8.6i along b and −2.1 + 7.8i along c."]}, "run_times": {"this_property": ["r²SCAN single point with independent-particle optics (8 atoms, 240 k-points, 120-point k-mesh for the optics, 146 bands, k·p interpolation between the k-points): 2.0 min on 4 vCPUs (AMD EPYC)."]}}